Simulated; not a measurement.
{"formula": "Y3Pt2Zn3", "space_group": "P-62m", "property": "optical response and colour of a metal", "method": {"name": "r²SCAN", "program": "dft", "known_error": "In our tests on 21 metals, its reflectance near 633 nm missed the measured one by 4 percentage points in the median, but by 19 to 28 in copper, TiN and AuAl₂, and in an earlier test by 38 in VN."}, "notes": ["The spectrum is that of independent particles, without local fields or spin–orbit coupling. The free electrons' damping isn't calculated, but taken as 0.1 eV. The transitions between bands are smeared by 0.1 eV, and their lifetimes, which would smooth peaks and dips, are left out.", "A reflectance is a flat surface's at normal incidence, and the colour is that of its mirror reflection in daylight. They and ε are means over polarisations. The film is free-standing and has that mean ε, and the sunlight is AM1.5G. The sphere is far smaller than the wavelength, and a value for a range is a mean over photon energy.", "The lowest plasmon is taken as the first energy at which ε₁ rises through zero with an ε₂ under 2, or under 5 if that zero is sharp. The strongest peak of energy loss can lie far higher. Over 8 eV ε₁ often grazes zero, so the plasmon can be many eV wide, and another zero could have counted. Its energy hasn't been tested against measurement."], "structure": {"cell": {"a": 7.15, "c": 3.797}, "sites": [["Y", "3f", 0.4021, 0, 0], ["Pt", "2d", "1/3", "2/3", 0.5], ["Zn", "3g", 0.7706, 0, 0.5]], "relaxed_in": "r²SCAN", "starting_structure": "a guess, made by putting other elements into a known structure and scaling its cell"}, "values": {"unscreened_plasma_energy_of_free_electrons_eV": 3.8, "least_unscreened_plasma_energy_over_polarisations_eV": 3.16, "polarisation_of_plasmon_and_onset": "along c", "lowest_plasmon_eV": 13.32, "interband_onset_eV": null, "reflectance_percent": {"450 nm": 49, "550 nm": 56, "633 nm": 62, "650 nm": 63}, "permittivity_at_633_nm": {"ε1": -7.4, "ε2": 14}, "interband_ε2": {"0.5 eV": 104, "0.75 eV": 76, "1 eV": 40, "1.25 eV": 26, "1.5 eV": 20, "2 eV": 14, "3 eV": 9.5, "5 eV": 6.8}, "plasmonic_quality_−ε1/ε2_at_633_nm": 0.52, "colour_CIELAB": {"L*": 80, "a*": 0, "b*": 6, "C*": 6}, "sunlight_absorbed_by_an_opaque_piece_percent": 35, "daylight_through_a_10_nm_film_percent": 30, "width_of_hyperbolic_range_eV": 0.0, "absorption_of_a_small_sphere_in_water_um2_per_um3": {"400 to 700 nm": 22, "700 to 1350 nm": 4.9}, "mean_interband_ε2_from_800_to_2500_nm": 49}, "ground_state": {"method": "r²SCAN", "program": "dft", "energy_above_hull_meV_per_atom": 96, "magnetic_order": "none"}, "notes_on_the_results": {"notes": ["The free electrons' plasma energy is 3.80 eV (3.2 across c and 4.8 along c). The plasmon is given for light polarised along c, where the crystal conducts best. That polarisation's ε₁ first rises through zero at 2.61 eV, but with an ε₂ of 6.4 that is too damped to count as a plasmon. The lowest zero that is sharp, or has little loss, is the plasmon at 13.32 eV.", "For light polarised along c, the ε₂ of the transitions between bands is already over 1 at 0.3 eV, the lowest energy that is looked at, so no onset is given. A clear window, in which it stays under 1 just above the plasmon, is looked for only where the plasmon lies under 5 eV.", "At 633 nm, depending on the polarisation, it reflects 60% across c and 65% along c, a contrast of 5 points.", "The absorption of a small sphere of it in water has no strong, clear peak between 0.5 and 5 eV, but rises to 77 μm² per μm³ by 5 eV. The sphere's plasmon needs ε₁ near −3.5 and a small ε₂.", "From 2.62 eV to 3.04 eV, ε₁ is negative for one polarisation and positive for another, and that is the widest of several such stretches. But to count as hyperbolic it has to be larger in size than ε₂ in both, and no such range is 0.05 eV wide. Within that stretch it comes nearest at 2.76 eV, where ε is −5.3 + 9.6i across c and 2.8 + 8.5i along c."]}, "run_times": {"this_property": ["r²SCAN single point with independent-particle optics (8 atoms, 432 k-points, 129 bands, k·p interpolation between the k-points): 1.7 min on 4 vCPUs (AMD EPYC)."]}}